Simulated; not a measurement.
{"formula": "SrCuZrS3", "space_group": "Cmcm", "property": "Bader charges", "method": {"name": "r²SCAN, with Bader's analysis of the density", "program": "our DFT code", "known_error": "In our tests on over 100 crystals, our DFT code's and VASP's mean charges of an element differed by 0.01 e in the median, and by about 0.3 e at most, in perchlorates, where our DFT code's match a calculation with all the electrons."}, "notes": ["A Bader charge is not an oxidation state: in a salt it's usually smaller, and in an alloy it also counts how the atoms share the space.", "Our own script averages the atoms' charges, and gives any maximum of the density on a bond between two like atoms of a non-metal or metalloid to those atoms.", "Electrons between the atoms, as in an electride, count as an atom's unless the density has a maximum there."], "caution": "The crystal's structure or ground state is in some doubt; see the notes after the results.", "structure": {"cell": {"a": 3.787, "b": 13.066, "c": 9.789}, "sites": [["Sr", "4c", 0, 0.2462, 0.25], ["Cu", "4c", 0, 0.5277, 0.25], ["Zr", "4a", 0, 0, 0], ["S", "4c", 0, 0.9242, 0.25], ["S", "8f", 0, 0.3667, 0.5625]], "relaxed_in": "r²SCAN", "starting_structure": "a calculated one from the Alexandria database"}, "values": {"mean_charges_e": {"Sr": 1.52, "Cu": 0.41, "Zr": 1.91, "S": -1.28}, "mean_basin_volumes_Å3": {"Sr": 18.2, "Cu": 12.2, "Zr": 13.7, "S": 25.7}}, "ground_state": {"method": "r²SCAN", "program": "our DFT code", "energy_above_hull_meV_per_atom": 105, "magnetic_order": "ferromagnetic", "kind_of_order_is_decided_in_this_method": false}, "notes_on_the_results": {"notes": ["The remaining notes are on the crystal's structure and ground state.", "The magnetic order is undecided, since the lowest states are too close to rank with confidence. DFT often gives a metal weak moments that the real one lacks, so this one's may not be real."]}, "run_times": {"this_property": ["Our DFT code, r²SCAN single point with Bader charges (12 atoms, 640 k-points, spin-polarised): 86 s on 16 vCPUs (Intel Xeon)."]}}